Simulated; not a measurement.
{"series": "A vacancy of Ti, in a stack of monoclinic ZrO₂(010) between TiN(001) electrodes with 5.5 more O per nm², by its depth", "what_changes": "its depth", "about": "These values are gathered from the members' own records, and the series may have further members that aren't given here. A pair of members is compared in the methods that have both. The methods disagree on it if two put it in opposite orders, each by more than any stated margin, and it's otherwise too close to tell if one is within that margin. Signs are counted likewise. A percentage is null where the mean size is within the margin. Agreement between methods doesn't show that they're right.", "quantities": [{"quantity": "the formation energy at the electrode's Fermi level, with atoms from their elements, in eV", "methods_and_checks": ["Plane-wave PAW DFT, with waves that fade out about a cutoff of 510 eV and end at 561, a shifted 2×2×1 k-mesh and 0.2 eV of Gaussian smearing, extrapolated to none. The meta-GGA r²SCAN relaxed all the atoms, and so did the screened hybrid HSE06 for a defect that was put over 3.5 Å into the oxide. The other values, with the meta-GGA LAK's and the GGA PBEsol's, are single points on r²SCAN's structures. Each functional's last run had a search for lower electronic states, and a free spin unless a note says otherwise. A hybrid gives the oxide the widest gap of these, and is the least suited to the metal. Against 10 measured barriers for electrons, in stacks with stoichiometric interfaces, HSE06 was 1.34 eV off on average (42% of their size), mostly too low. That failed our check, as it did no better between like cases than predicting no change. Against 8 measured barriers for electrons, in stacks with oxidised interfaces, HSE06 was 0.80 eV off on average (25% of their size), mostly too low. That failed our check, as it did no better between like cases than predicting no change. A defect's shift of the barrier had the measured sign in 9 of 9 cases in HSE06, as a median over sites, though 7 of those medians were under 0.1 eV. No formation energy or size of a shift was checked. The cell is neutral, so any charge on the defect comes from the electrodes, whose Fermi level sets it. Every value is for this cell's 9.2 × 10¹³ defects per cm², with no correction to a lone defect. Inside the oxide that density favours smaller charges, lowers a positive defect's levels and raises a negative one's. No value has vibrations or temperature."], "members": [{"member": "4.3 Å inside the electrode from interface 1, where Ti63 had six N", "HSE06": 3.19, "LAK": 2.64, "r²SCAN": 3.36, "PBEsol": 3.95}, {"member": "in the electrode's outer plane at interface 1, where Ti112 had five N and one O", "HSE06": 4.29, "LAK": 3.77, "r²SCAN": 4.44, "PBEsol": 5.04}], "agreement": {"margin": 0.05, "all methods": {"on_each_member's_sign": {"agree": 2, "disagree": 0}, "on_each_pair's_order": {"agree": 1, "disagree": 0}}, "LAK against HSE06": {"on_each_member's_sign": {"agree": 2, "disagree": 0}, "on_each_pair's_order": {"agree": 1, "disagree": 0}, "mean_difference": -0.535, "mean_absolute_difference_as_percent_of_the_mean_size": 14.3, "mean_absolute_difference_in_changes_between_members_as_percent_of_their_mean_size": 2.7}, "r²SCAN against HSE06": {"on_each_member's_sign": {"agree": 2, "disagree": 0}, "on_each_pair's_order": {"agree": 1, "disagree": 0}, "mean_difference": 0.16, "mean_absolute_difference_as_percent_of_the_mean_size": 4.3, "mean_absolute_difference_in_changes_between_members_as_percent_of_their_mean_size": 1.8}, "PBEsol against HSE06": {"on_each_member's_sign": {"agree": 2, "disagree": 0}, "on_each_pair's_order": {"agree": 1, "disagree": 0}, "mean_difference": 0.755, "mean_absolute_difference_as_percent_of_the_mean_size": 20.2, "mean_absolute_difference_in_changes_between_members_as_percent_of_their_mean_size": 0.9}}}, {"quantity": "the shift of the electron barrier at the nearer interface, in eV", "methods_and_checks": ["Plane-wave PAW DFT, with waves that fade out about a cutoff of 510 eV and end at 561, a shifted 2×2×1 k-mesh and 0.2 eV of Gaussian smearing, extrapolated to none. The meta-GGA r²SCAN relaxed all the atoms, and so did the screened hybrid HSE06 for a defect that was put over 3.5 Å into the oxide. The other values, with the meta-GGA LAK's and the GGA PBEsol's, are single points on r²SCAN's structures. Each functional's last run had a search for lower electronic states, and a free spin unless a note says otherwise. A hybrid gives the oxide the widest gap of these, and is the least suited to the metal. Against 10 measured barriers for electrons, in stacks with stoichiometric interfaces, HSE06 was 1.34 eV off on average (42% of their size), mostly too low. That failed our check, as it did no better between like cases than predicting no change. Against 8 measured barriers for electrons, in stacks with oxidised interfaces, HSE06 was 0.80 eV off on average (25% of their size), mostly too low. That failed our check, as it did no better between like cases than predicting no change. A defect's shift of the barrier had the measured sign in 9 of 9 cases in HSE06, as a median over sites, though 7 of those medians were under 0.1 eV. No formation energy or size of a shift was checked. The cell is neutral, so any charge on the defect comes from the electrodes, whose Fermi level sets it. Every value is for this cell's 9.2 × 10¹³ defects per cm², with no correction to a lone defect. Inside the oxide that density favours smaller charges, lowers a positive defect's levels and raises a negative one's. No value has vibrations or temperature."], "members": [{"member": "4.3 Å inside the electrode from interface 1, where Ti63 had six N", "HSE06": 0.02, "LAK": 0.02, "r²SCAN": 0.02, "PBEsol": 0.02}, {"member": "in the electrode's outer plane at interface 1, where Ti112 had five N and one O", "HSE06": -0.02, "LAK": -0.02, "r²SCAN": -0.01, "PBEsol": 0.0}], "agreement": {"margin": 0.02, "all methods": {"on_each_member's_sign": {"agree": 0, "disagree": 0, "too_close_to_tell": 2}, "on_each_pair's_order": {"agree": 0, "disagree": 0, "too_close_to_tell": 1}}, "LAK against HSE06": {"on_each_member's_sign": {"agree": 0, "disagree": 0, "too_close_to_tell": 2}, "on_each_pair's_order": {"agree": 1, "disagree": 0}, "mean_difference": 0.0, "mean_absolute_difference_as_percent_of_the_mean_size": null, "mean_absolute_difference_in_changes_between_members_as_percent_of_their_mean_size": 0.0}, "r²SCAN against HSE06": {"on_each_member's_sign": {"agree": 0, "disagree": 0, "too_close_to_tell": 2}, "on_each_pair's_order": {"agree": 1, "disagree": 0}, "mean_difference": 0.005, "mean_absolute_difference_as_percent_of_the_mean_size": null, "mean_absolute_difference_in_changes_between_members_as_percent_of_their_mean_size": 25.0}, "PBEsol against HSE06": {"on_each_member's_sign": {"agree": 0, "disagree": 0, "too_close_to_tell": 2}, "on_each_pair's_order": {"agree": 0, "disagree": 0, "too_close_to_tell": 1}, "mean_difference": 0.01, "mean_absolute_difference_as_percent_of_the_mean_size": null, "mean_absolute_difference_in_changes_between_members_as_percent_of_their_mean_size": 50.0}}}]}